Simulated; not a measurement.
{"formula": "BaTeSe4", "space_group": "C2/c", "property": "band gap", "method": {"name": "HSE06, without phonons or spin–orbit coupling, but for the values that name the coupling", "program": "dft", "known_error": "In our tests HSE06 closed several narrow gaps, of up to 0.3 eV, and an optical one of 0.75 eV. A zero can also be false where the real crystal has a lower symmetry."}, "notes": ["The calculation keeps the crystal's symmetry, so it could miss a gap that needs orbitals or charges to order, or atoms to pair."], "caution": "The crystal's structure or ground state is in some doubt; see the notes after the results.", "values": {"band_gap_eV": 0.0, "band_gap_with_spin_orbit_eV": 0.0}, "structure": {"cell": {"a": 12.05, "b": 5.174, "c": 12.04, "beta": 97.25}, "sites": [["Ba", "4e", 0, 0.1722, 0.25], ["Te", "4c", 0.25, 0.25, 0], ["Se", "8f", 0.0149, 0.2251, 0.9779], ["Se", "8f", 0.2312, 0.2215, 0.7655]], "relaxed_in": "r²SCAN+rVV10", "starting_structure": "a calculated one from the Alexandria database"}, "ground_state": {"method": "r²SCAN+rVV10", "program": "dft", "energy_above_hull_meV_per_atom": 90, "band_gap_eV": 0.0, "band_gap_with_spin_orbit_eV": 0.0, "magnetic_order": "none"}, "notes_on_the_results": {"notes": ["The bands touch, cross or nearly do, so any gap is under 0.05 eV.", "The band edges aren't followed once the gap has closed, so how far the bands overlap or have crossed is unknown.", "When HSE06 is made self-consistent with spin–orbit coupling, any gap is still under 0.05 eV.", "The remaining notes are on the crystal's structure and ground state.", "The ground state's bands, in r²SCAN+rVV10, touch or overlap only slightly, and that functional can close a real gap."]}, "run_times": {"this_property": ["HSE06 single point with band energies (12 atoms, 60 k-points, bands at 5 k-points): 35 s on 32 vCPUs (AMD EPYC).", "HSE06+SOC single point with band energies (12 atoms, 60 k-points, bands at 2 k-points): 9.1 min on 16 vCPUs (AMD EPYC).", "Together these used 2.7 vCPU-hours."]}}